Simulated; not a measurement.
{"formula": "AgIn4SnSe8", "space_group": "R3m", "property": "optical response and colour of a metal", "method": {"name": "r²SCAN+rVV10", "program": "dft", "known_error": "In our tests on 21 metals, its reflectance near 633 nm missed the measured one by 4 percentage points in the median, but by 19 to 28 in copper, TiN and AuAl₂, and in an earlier test by 38 in VN."}, "notes": ["The spectrum is that of independent particles, without local fields or spin–orbit coupling. The free electrons' damping isn't calculated, but taken as 0.1 eV. The transitions between bands are smeared by 0.1 eV, and their lifetimes, which would smooth peaks and dips, are left out.", "A reflectance is a flat surface's at normal incidence, and the colour is that of its mirror reflection in daylight. They and ε are means over polarisations. The film is free-standing and has that mean ε, and the sunlight is AM1.5G. The sphere is far smaller than the wavelength, and a value for a range is a mean over photon energy.", "The lowest plasmon is taken as the first energy at which ε₁ rises through zero with an ε₂ under 2, or under 5 if that zero is sharp. The strongest peak of energy loss can lie far higher. Over 8 eV ε₁ often grazes zero, so the plasmon can be many eV wide, and another zero could have counted. Its energy hasn't been tested against measurement."], "structure": {"cell": {"a": 8.101, "c": 19.588}, "sites": [["Ag", "3a", 0, 0, 0], ["In", "3a", 0, 0, 0.2476], ["In", "9b", 0.1737, 0.8263, 0.4567], ["Sn", "3a", 0, 0, 0.6312], ["Se", "3a", 0, 0, 0.384], ["Se", "3a", 0, 0, 0.8675], ["Se", "9b", 0.1593, 0.8407, 0.7116], ["Se", "9b", 0.1776, 0.8224, 0.2046]], "relaxed_in": "r²SCAN+rVV10", "starting_structure": "a calculated one from the Alexandria database"}, "values": {"unscreened_plasma_energy_of_free_electrons_eV": 2.1, "least_unscreened_plasma_energy_over_polarisations_eV": 1.96, "polarisation_of_plasmon_and_onset": "none, as they are those of the mean ε", "lowest_plasmon_eV": 15.48, "interband_onset_eV": 0.44, "reflectance_percent": {"450 nm": 32, "550 nm": 29, "633 nm": 26, "650 nm": 26}, "permittivity_at_633_nm": {"ε1": 8.9, "ε2": 2.0}, "interband_ε2": {"0.5 eV": 2.3, "0.75 eV": 1.8, "1 eV": 0.65, "1.25 eV": 2.1, "1.5 eV": 0.8, "2 eV": 1.8, "3 eV": 5.9, "5 eV": 10}, "colour_CIELAB": {"L*": 61, "a*": -2, "b*": -4, "C*": 5}, "sunlight_absorbed_by_an_opaque_piece_percent": 74, "daylight_through_a_10_nm_film_percent": 63, "width_of_hyperbolic_range_eV": 0.0, "absorption_of_a_small_sphere_in_water_um2_per_um3": {"400 to 700 nm": 5.1, "700 to 1350 nm": 2.0}, "mean_interband_ε2_from_800_to_2500_nm": 1.7}, "ground_state": {"method": "r²SCAN+rVV10", "program": "dft", "energy_above_hull_meV_per_atom": 26, "magnetic_order": "none"}, "notes_on_the_results": {"notes": ["The free electrons' plasma energy is 2.10 eV (2.2 across c and 2.0 along c). The mean ε₁ first rises through zero at 0.74 eV, but with an ε₂ of 3.1 that is too damped to count as a plasmon. With such a loss a zero counts only if its width is under a fifth of its energy, and this one's width is 0.30 eV. The lowest zero that is sharp, or has little loss, is the plasmon at 15.48 eV.", "Up to 8 eV, the mean ε₂ of the transitions between bands has local peaks of 3.8 at 0.6 eV, 2.1 at 1.2 eV, 12 at 4.2 eV and 12 at 5.2 eV. It first reaches 1 at 0.44 eV. A clear window, in which it stays under 1 just above the plasmon, is looked for only where the plasmon lies under 5 eV.", "Between 0.5 and 5 eV, a small sphere of it in water absorbs with its most prominent peak at 0.69 eV, where its cross-section for each volume is 12 μm² per μm³ and ε is −1.4 + 4.6i for the polarisation that absorbs most. By 5 eV that cross-section has risen further, to 35. The sphere's plasmon needs ε₁ near −3.5 and a small ε₂.", "From 5.45 eV to 5.66 eV, ε₁ is negative for one polarisation and positive for another, and that is the widest of several such stretches. But to count as hyperbolic it has to be larger in size than ε₂ in both, and no such range is 0.05 eV wide. Within that stretch it comes nearest at 5.56 eV, where ε is 0.52 + 9.9i across c and −0.49 + 9.7i along c."]}, "run_times": {"this_property": ["r²SCAN+rVV10 single point with independent-particle optics (14 atoms, 243 k-points, 210 bands, k·p interpolation between the k-points): 59 s on 16 vCPUs (AMD EPYC)."]}}